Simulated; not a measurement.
{"formula": "Ta8Al7", "space_group": "P4_2/mnm", "property": "plasma frequency and Fermi velocity", "method": {"name": "r²SCAN", "program": "The DFT code and BoltzTraP2 26.3.1", "known_error": "In our tests on 28 metals, its plasma frequencies missed the measured ones by 13% in the median and were mostly too high, most of all in the magnets Fe and FeSn, at 1.7 and 2.6 times the measured."}, "notes": ["BoltzTraP2 interpolated the bands from 1925 irreducible k-points. The sums over the Fermi surface are at 300 K, without spin–orbit coupling. The plasma frequency is Drude's, unscreened. All electrons are taken to have one mean free path λ, which isn't calculated. Correlations that make electrons heavier are left out."], "values": {"plasma_frequency_eV": 2.11, "rms_fermi_velocity_1e5_m_per_s": 2.12, "resistivity_times_mean_free_path_1e-16_ohm_m2": 26.4, "lowest_plasma_frequency_eV": 2.06, "highest_plasma_frequency_eV": 2.22, "resistivity_times_mean_free_path_along_best_axis_1e-16_ohm_m2": 24.6, "resistivity_times_mean_free_path_along_worst_axis_1e-16_ohm_m2": 27.3}, "structure": {"cell": {"a": 9.799, "c": 5.278}, "sites": [["Ta", "8i", 0.1309, 0.4627, 0], ["Ta", "8j", 0.1806, 0.1806, 0.2485], ["Al", "2a", 0, 0, 0], ["Al", "4f", 0.4013, 0.4013, 0], ["Al", "8i", 0.0668, 0.7336, 0]], "relaxed_in": "r²SCAN", "starting_structure": "a calculated one from the Open Quantum Materials Database"}, "ground_state": {"method": "r²SCAN", "program": "dft", "energy_above_hull_meV_per_atom": 82, "magnetic_order": "none"}, "notes_on_the_results": {"notes": ["The plasma frequency is 2.06 eV in the ab plane and 2.22 along c, with a root mean square of 2.11. On their own k-mesh, these sums have 0.65 states per eV and atom at the Fermi level.", "The resistivity times λ is 27.3 × 10⁻¹⁶ Ω m² in the ab plane and 24.6 along c, with a harmonic mean of 26.4."]}, "run_times": {"this_property": ["r²SCAN single point with band energies, 13 runs (30 atoms, 80 k-points): from 22 s (bands at 308 k-points) to 1.9 min (bands at 641 k-points) on 16 vCPUs, summing to 13 min.", "BoltzTraP2, band interpolation and Boltzmann transport, 6 runs (30 atoms, 13 bands): from 2 s (27 irreducible k-points) to 29 s (1,925 irreducible k-points) on 4 vCPUs (AMD EPYC), summing to 46 s.", "Together these used 3.5 vCPU-hours."]}}